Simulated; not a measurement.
{"formula": "Ti2GeO6", "space_group": "Ibam", "property": "quasiparticle band gap", "method": {"name": "G₀W₀ from r²SCAN with the DFT code's correction for the incomplete basis, without phonons or spin–orbit coupling, but for the values that name the coupling", "program": "The DFT code, with the basis correction from", "known_error": "In our tests on 28 compounds of Ti, V or Cr, G₀W₀ from r²SCAN with the basis correction and the self-energy's diagonal alone missed 9 measured band gaps by 0.3 eV on average (by 6% in the median) and by 0.9 at worst, and was too wide in 7 and too narrow in 2. It lay from 0.27 eV below to 2.61 eV above the 19 measured optical gaps, which excitons can lower, and differed from them by 32% in the median. Spin–orbit coupling was included in 24 of those tests."}, "notes": ["For the gap with spin–orbit coupling, each band edge is moved as the coupling moves it in r²SCAN.", "Excitons absorb light below this gap: by some tens of meV in a covalent semiconductor, by up to several tenths of an eV in an oxide, and by 1 to 4 eV where molecular ions or separate groups, such as NO₂⁻ or VO₄³⁻, hold them.", "Coordinates of k are in the reciprocal axes of the conventional cell."], "caution": "Some of these results are doubtful; see the notes after them.", "structure": {"cell": {"a": 5.346, "b": 11.778, "c": 9.852}, "sites": [["Ti", "8j", 0.2305, 0.335, 0], ["Ge", "4a", 0, 0, 0.25], ["O", "8j", 0.0996, 0.7023, 0], ["O", "16k", 0.1903, 0.0852, 0.3502]], "relaxed_in": "r²SCAN", "starting_structure": "a calculated one from the Alexandria database"}, "values": {"band_gap_eV": 6.5, "gap_type": "direct, or nearly so", "valence_top_at": "zone-boundary point k = (0, 1, 0)", "conduction_bottom_at": "zone-boundary point k = (0, 1, 0)", "least_direct_gap_eV": 6.5, "numerical_error_eV": 0.25, "quasiparticle_weight_at_valence_top": 0.75, "quasiparticle_weight_at_conduction_bottom": 0.75, "gap_between_the_same_states_in_r²SCAN_eV": 4.44, "gap_between_the_same_states_with_bare_exchange_eV": 17.2, "band_gap_with_spin_orbit_eV": 6.5, "least_direct_gap_with_spin_orbit_eV": 6.5}, "ground_state": {"method": "r²SCAN", "program": "dft", "energy_above_hull_meV_per_atom": 119, "band_gap_eV": 4.43, "magnetic_order": "none"}, "notes_on_the_results": {"notes": ["Other k-points, in another valley or along a flat band, lie so near an edge in energy that whether the gap is direct is too close to tell. Taken at face value, the valence band is about as high at a point near k = (0.29, 1, 0) as at the zone-boundary point k = (0, 1, 0).", "On 24 k-points, with the screening and the empty bands cut off at 100 eV, G₀W₀'s gap is an unconverged 6.66 eV between the final edge states. Extrapolating the mesh, from 12 and 24 points, changes that by −0.02 eV. The DFT code's own correction for the incomplete basis, taken from two further runs on that finer mesh, one without it and one with it and with the program's own choice of bands and screening cutoff, changes it by −0.14 eV. The numerical error is about ±0.25 eV, mostly from the basis. The basis's share of that error isn't measured for this crystal, but is taken as 40% of the correction, and at least 0.25 eV.", "The compact d levels of Ti converge very slowly with the basis in GW, so where they form a band edge, the gap rests on the DFT code's correction for that basis, and may be off by a few tenths of an eV. Its accuracy isn't established for Ti, where the error may be larger.", "Spin–orbit coupling changes r²SCAN's gap by under 0.02 eV.", "As is usual, this G₀W₀ takes only the self-energy's diagonal, and linearises the quasiparticle equation. The weights Z are from the runs without the basis correction.", "The DFT code gives the quasiparticle levels and their correction for the basis, and our own scripts extrapolate them in k-points and interpolate them onto a denser mesh of k-points.", "The remaining notes are on the crystal's structure and ground state.", "The crystal's relaxation began in space group C2/c with 18 atoms in the primitive cell, and ended within 0.03 Å of the higher symmetry of space group Ibam."]}, "run_times": {"this_property": ["G₀W₀@r²SCAN quasiparticle energies with their ground state, 2 runs (18 atoms, 778 bands, 100 eV screening cutoff): 35 s (12 k-points) and 87 s (24 k-points) on 16 vCPUs (Intel Xeon).", "r²SCAN single point with band energies, 2 runs (18 atoms, 36 k-points): 7 s (bands at 1 k-point) and 12 s (bands at 8 k-points) on 4 vCPUs.", "G₀W₀@r²SCAN quasiparticle energies without the basis correction, with their ground state (18 atoms, 24 k-points, 778 bands, 100 eV screening cutoff): 78 s on 4 vCPUs (Intel Xeon).", "G₀W₀@r²SCAN quasiparticle energies with the basis correction, with their ground state (18 atoms, 24 k-points, 502 bands, 100 eV screening cutoff): 71 s on 4 vCPUs (Intel Xeon).", "r²SCAN+SOC single point with band energies (18 atoms, 36 k-points, with a search for the band edges over many further k-points): 40 s on 16 vCPUs (Intel Xeon).", "Together these used 54 vCPU-minutes."]}}